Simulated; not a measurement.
{"formula": "Sc4In3Ga", "space_group": "P4/mmm", "property": "magnetic moments under pressure", "method": {"name": "r²SCAN, from cells of slightly less and more volume with the shape and atoms relaxed, at 0 K", "program": "dft", "known_error": "In our tests of r²SCAN on three strongly magnetic metals, the net moment's fall with pressure was within 12% of the measured one in two of them, but three times too small in YFe₂, and in 29 crystals whose d ln m/d ln V was 1 or more, another meta-GGA found no magnetic order in half, and typically differed by a factor of two in the rest."}, "notes": ["The remaining notes are on the crystal's structure and ground state.", "r²SCAN can give a metal moments that are too large, or that the real one lacks, and can choose the wrong order."], "caution": "The crystal's structure or ground state is in some doubt; see the notes after the results.", "structure": {"cell": {"a": 3.169, "c": 17.018}, "sites": [["Sc", "2g", 0, 0, 0.1297], ["Sc", "2g", 0, 0, 0.389], ["In", "1c", 0.5, 0.5, 0], ["In", "2h", 0.5, 0.5, 0.2582], ["Ga", "1d", 0.5, 0.5, 0.5]], "relaxed_in": "r²SCAN", "starting_structure": "a calculated one from the Alexandria database"}, "values": {"log_moment_slope_with_log_volume": 0.65, "hydrostatic_bulk_modulus_GPa": 74.0}, "ground_state": {"method": "r²SCAN", "program": "dft", "energy_above_hull_meV_per_atom": 16, "magnetic_order": "antiferromagnetic", "kind_of_order_is_decided_in_this_method": false}, "notes_on_the_results": {"notes": ["With 2% less and more volume (steps of 0.02 in ln V), and the shape and atoms relaxed, in the same magnetic order, the pressure changes by +1.54 and −1.41 GPa, which is a bulk modulus of 74.0 GPa. Each 1% of volume changes a by 0.37% and c by 0.27%.", "The integral of the spin density's size, which is 0.25 μB per atom, changes by −1.31% when squeezed and by +1.30% when stretched, so d ln m/d ln V is 0.65.", "The remaining notes are on the crystal's structure and ground state.", "The magnetic order is undecided, since the lowest states are too close to rank with confidence."]}, "run_times": {"this_property": ["r²SCAN relaxation in a fixed cell, 7 runs (8 atoms, 484 k-points, spin-polarised): from 16 s (1 step) to 34 s (3 steps) on 16 vCPUs (AMD EPYC), summing to 2.8 min."]}}